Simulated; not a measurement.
{"formula": "Ba2GeTe2Se2", "space_group": "P2_1/m", "property": "point defect", "of": {"defect": "Te vacancy", "site": ["Te", "2e", 0.6144, 0.25, 0.9112]}, "method": {"name": "DD-RSH-CAM supercell at one k-point, with the atoms held where r²SCAN+rVV10 left them after a search in PBEsol, and corrected for its size", "program": "VASP 6.6.1, with our DFT code for the band gap and the permittivities, and pydefect 0.10.1 for the correction", "known_error": "Seven anion vacancies' levels were 0.2 eV from measured ones on average."}, "notes": ["The remaining notes are on the crystal's structure and ground state.", "Without spin–orbit coupling, a narrow gap in r²SCAN+rVV10 of a compound of Sb, Te, Hg or Tl can be too wide as well as too narrow.", "With spin–orbit coupling a gap in r²SCAN+rVV10 is usually too narrow, so it needn't be nearer the real one than the gap without."], "caution": "Some of these results are doubtful; see the notes after them.", "structure": {"cell": {"a": 7.429, "b": 7.211, "c": 9.296, "beta": 108.36}, "sites": [["Ba", "2e", 0.219, 0.25, 0.0546], ["Ba", "2e", 0.2292, 0.25, 0.5568], ["Ge", "2e", 0.7856, 0.25, 0.1989], ["Te", "2e", 0.6062, 0.25, 0.3955], ["Te", "2e", 0.6144, 0.25, 0.9112], ["Se", "4f", 0.0039, 0.0041, 0.7458]], "relaxed_in": "r²SCAN+rVV10", "starting_structure": "a calculated one from the Materials Project"}, "values": {"host_band_gap_eV": 1.93, "stable_charges": [2, 1, 0], "further_charges_may_be_stable": true, "transition_levels": [{"charges": "+2/+1", "above_valence_band_eV": 0.21, "below_conduction_band_eV": 1.72}, {"charges": "+1/0", "above_valence_band_eV": 0.43, "below_conduction_band_eV": 1.5}]}, "ground_state": {"method": "r²SCAN+rVV10", "program": "our DFT code", "energy_above_hull_meV_per_atom": 0, "magnetic_order": "none"}, "notes_on_the_results": {"notes": ["Charges from +2 to 0 were calculated, in a supercell of 56 atoms whose images lie 12.3 Å apart. There, at one mean-value k-point, away from Γ, VASP relaxed six defect structures with PBEsol, and then, with r²SCAN+rVV10, the best at each charge that the defect held. A relaxation stops, often at its first step in the second functional, once it is predicted to gain under 4 meV more in the first or 8 meV in the second, and that gain is counted. One that runs out of steps may have up to 50 meV left. The size correction (after Kumagai and Oba) uses a static permittivity of 11.3 to 14.1 by axis. Of two sites it is on the one that is lowest at a charge of +2, by 0.08 eV in PBEsol. Its other charges were started only there, and on another site its levels may differ.", "VASP then ran DD-RSH-CAM on three of the defect's structures and on the perfect cell, with the atoms held. Those are the states that were stable in r²SCAN or might become so, and the hybrid hasn't tested any other charge. The valence-band top is the perfect cell's highest level, moved by r²SCAN's step from its k-point to the true top, and the gap of 1.9 eV is DD-RSH-CAM's by our DFT code. These values leave out spin–orbit coupling, which narrows the ground state's gap by 0.11 eV. DD-RSH-CAM's share of exact exchange falls from 100% at short range to 16% at long range, which is the inverse of the crystal's electronic permittivity, and is half way between at 0.4 Å.", "As the Fermi level rises through the gap, the defect's charge goes from +2 to +1, then 0. (+2/+1) lies 0.21 eV above the valence-band top and 1.72 eV below the conduction-band bottom. (+1/0) lies 0.43 eV above the valence-band top and 1.50 eV below the conduction-band bottom. No negative state was found to be stable in the gap.", "Counting from the valence-band top, the study from r²SCAN+rVV10's energies, in HSE06's gap of 1.6 eV, has (+1/0) at 0.13 eV. That puts (+1/0) 1.42 eV below HSE06's conduction-band bottom.", "At a charge of +2, its nearest Ge (at first 2.57 Å away) moves about 0.5 Å outwards. At a charge of +1, with one unpaired electron and 89% of the atoms' spin on one Ge, one Te and two Se, its nearest Ge (at first 2.57 Å away) moves by under 0.05 Å on average. At a charge of 0, its nearest Ge (at first 2.57 Å away) moves about 0.4 Å inwards.", "No run was made at a negative charge, since the search stops where PBEsol shows no level of the defect's own for more electrons, so such a state isn't ruled out. That near the valence-band top, and at so high a charge, (+2/+1) may not lie in the gap at all, given the error of the correction for the cell's size.", "The study in r²SCAN has these doubts, which the hybrid hasn't tested. With the Fermi level at the valence-band top, Se on Te's site and a distant vacancy of Se together cost 0.6 eV less, so there this vacancy may turn into such a pair.", "The charge +1 is stable by only 0.11 eV, which is within this method's error, so it may not be stable at all."]}, "run_times": {"this_property": ["Our DFT code, r²SCAN DFPT permittivity and Born charges with their ground state (14 atoms, 60 k-points, further k-points of its own for the field's response): 3.7 min on 16 vCPUs (AMD EPYC).", "Our DFT code, RPA@r²SCAN dielectric matrix at one q-point with its ground state (14 atoms, 2 k-points, 1,972 empty bands, 150 eV screening cutoff): 1.8 min on 16 vCPUs (AMD EPYC).", "Our DFT code, DD-RSH-CAM single point (14 atoms, 36 k-points): 2.9 min on 32 vCPUs (AMD EPYC).", "Our DFT code, DD-RSH-CAM's screened stand-in single point with band energies (14 atoms, 36 k-points, bands at 3 k-points): 3.7 min on 32 vCPUs (AMD EPYC).", "Our DFT code, r²SCAN single point (14 atoms, 24 k-points): 16 s on 4 vCPUs (AMD EPYC).", "Our DFT code, r²SCAN single point (14 atoms, 90 k-points): 15 s on 16 vCPUs (AMD EPYC).", "Our DFT code, r²SCAN single point with band energies (14 atoms, 24 k-points, bands at 75 k-points): 16 s on 16 vCPUs (AMD EPYC).", "Our DFT code, r²SCAN single point with band energies (14 atoms, 24 k-points, bands at 22 k-points): 26 s on 4 vCPUs (AMD EPYC).", "Our DFT code, HSE06 single point with band energies (14 atoms, 36 k-points, bands at 3 k-points): 3.2 min on 32 vCPUs (AMD EPYC).", "Our DFT code, r²SCAN single point with band energies (14 atoms, 40 k-points, bands at 4 k-points): 19 s on 4 vCPUs (AMD EPYC).", "Our DFT code, r²SCAN DFPT Γ-point phonons, permittivity and Born charges with their ground state (14 atoms, 60 k-points, further k-points of its own for the field's response): 3.7 min on 16 vCPUs (AMD EPYC).", "pydefect, finite-size charge corrections, 9 runs: 2 to 3 s each on 4 vCPUs, summing to 23 s.", "Its runs, timed or not, include those on the perfect crystal, and the semilocal search for the defect's structures."]}}